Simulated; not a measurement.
{"formula": "MnCu4Zn", "space_group": "P4/mmm", "property": "Bader charges", "method": {"name": "r²SCAN, with Bader's analysis of the density", "program": "our DFT code", "known_error": "In our tests on over 100 crystals, our DFT code's and VASP's mean charges of an element differed by 0.01 e in the median, and by about 0.3 e at most, in perchlorates, where our DFT code's match a calculation with all the electrons."}, "notes": ["Sites are numbered by element in the order of the structure's list, and are given only where an element's atoms differ by 0.05 e or more.", "A Bader charge is not an oxidation state: in a salt it's usually smaller, and in an alloy it also counts how the atoms share the space.", "Our own script averages the atoms' charges, and gives any maximum of the density on a bond between two like atoms of a non-metal or metalloid to those atoms.", "Electrons between the atoms, as in an electride, count as an atom's unless the density has a maximum there.", "The remaining notes are on the crystal's structure and ground state.", "r²SCAN can give a metal moments that are too large, or that the real one lacks, and can choose the wrong order."], "values": {"mean_charges_e": {"Mn": 0.65, "Cu": -0.21, "Zn": 0.21}, "charges_of_unlike_sites_e": {"Cu1": -0.13, "Cu2": -0.3}, "mean_basin_volumes_Å3": {"Mn": 11.4, "Cu": 12.7, "Zn": 12.0}}, "structure": {"cell": {"a": 3.017, "c": 8.155}, "sites": [["Mn", "1a", 0, 0, 0], ["Cu", "2g", 0, 0, 0.3333], ["Cu", "2h", 0.5, 0.5, 0.1724], ["Zn", "1d", 0.5, 0.5, 0.5]], "relaxed_in": "r²SCAN", "starting_structure": "a calculated one from the Alexandria database"}, "ground_state": {"method": "r²SCAN", "program": "our DFT code", "energy_above_hull_meV_per_atom": 38, "magnetic_order": "antiferromagnetic"}, "run_times": {"this_property": ["Our DFT code, r²SCAN single point with Bader charges (12 atoms, 576 k-points, spin-polarised): 51 s on 16 vCPUs (Intel Xeon)."]}}